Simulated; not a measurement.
{"formula": "K2AgSbCl6", "space_group": "P-1", "property": "spin–orbit splittings at the band edges", "method": {"name": "r²SCAN with spin–orbit coupling", "program": "dft", "known_error": "In our tests on 11 semiconductors with no atom heavier than tellurium, r²SCAN's split-off energies were typically 5% under the measured ones (in Carrier and Wei, arXiv:cond-mat/0403409), while its gaps are usually too narrow, and its spin splittings have had only one test against measurement (Sakano et al., arXiv:1205.3005)."}, "notes": ["The bands, and so the gap, were made self-consistent with spin–orbit coupling, with no atom moved.", "The crystal has an inversion, which with time reversal keeps every level twofold, so no band's spins are split.", "Coordinates of k are in the reciprocal axes of the conventional cell.", "The remaining notes are on the crystal's structure and ground state.", "r²SCAN+rVV10 puts Cu's and Ag's filled d levels too high, so such a compound's gap is typically 1 to 2 eV too narrow, and can close."], "structure": {"cell": {"a": 7.255, "b": 7.258, "c": 7.341, "alpha": 118.81, "beta": 119.73, "gamma": 90.51}, "sites": [["K", "2i", 0.2646, 0.7358, 0.4962], ["Ag", "1a", 0, 0, 0], ["Sb", "1e", 0.5, 0.5, 0], ["Cl", "2i", 0.1829, 0.6795, 0.996], ["Cl", "2i", 0.2854, 0.1538, 0.9359], ["Cl", "2i", 0.2889, 0.2931, 0.5038]], "relaxed_in": "r²SCAN+rVV10", "starting_structure": "a calculated one from the Alexandria database"}, "values": {"r²SCAN_gap_without_the_coupling_eV": 2.06, "r²SCAN_gap_with_the_coupling_eV": 2.0, "valence_top_at": "zone-boundary point k = (0, 0, 0.5)", "conduction_bottom_at": "zone-boundary point k = (0, 0.5, 0)", "valence_spin_splitting_meV": 0, "valence_spin_splitting_coefficient_α_eV_Å": 0, "conduction_spin_splitting_meV": 0, "conduction_spin_splitting_coefficient_α_eV_Å": 0}, "ground_state": {"method": "r²SCAN+rVV10", "program": "dft", "energy_above_hull_meV_per_atom": 27, "magnetic_order": "none"}, "notes_on_the_results": {"notes": ["Without the coupling, neither edge is a threefold level that lies clear of the other bands, so no split-off energy is given.", "The remaining notes are on the crystal's structure and ground state.", "Another structure of this formula, one from OQMD in space group P2_1/c, lies 16 meV per atom below the crystal."]}, "run_times": {"this_property": ["r²SCAN single point (10 atoms, 36 k-points): 14 s on 4 vCPUs (Intel Xeon).", "r²SCAN single point (10 atoms, 5×5×5 k-mesh): 11 s on 16 vCPUs (Intel Xeon).", "r²SCAN single point with band energies, 2 runs (10 atoms, 36 k-points): 5 s (bands at 81 k-points) and 7 s (bands at 114 k-points) on 16 vCPUs (Intel Xeon).", "r²SCAN single point with band energies, 2 runs (10 atoms, 36 k-points): 16 s (bands at 15 k-points) and 28 s (bands at 60 k-points) on 4 vCPUs (Intel Xeon).", "r²SCAN+SOC single point with band energies (10 atoms, 36 k-points, with a search for the band edges over many further k-points): 14 s on 16 vCPUs (Intel Xeon).", "Together these used 14 vCPU-minutes."]}}